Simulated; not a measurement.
{"formula": "MgAu3Zn", "space_group": "P2_1/m", "property": "electric field gradients and quadrupole couplings", "method": {"name": "r²SCAN", "program": "dft", "known_error": "These runs use's own PAW data, which differ from the ground state's."}, "notes": ["The gradients are for atoms at rest. Vzz is the tensor's principal value of largest size. A coupling is the size of eQVzz/h, for the isotope's tabulated quadrupole moment Q (Stone, IAEA, INDC(NDS)-0833, 2021). A site's number counts its element's sites in the structure's order.", "Spin–orbit coupling is left out, which can move the gradients at and beside Au. In our tests it moved some heavy elements' by next to nothing, and Bi's in Bi₂Se₃ by over half."], "caution": "Some of these results are doubtful; see the notes after them.", "values": {"sites": {"Mg": {"Vzz_1e21_V_per_m2": 0.31, "asymmetry": 0.16, "isotope": "25Mg", "quadrupole_coupling_size_MHz": 1.48, "highest_NQR_line_MHz": 0.441}, "Au1": {"Vzz_1e21_V_per_m2": -9.84, "asymmetry": 0.66, "Vzz_axis": "along its bonds to Au and Zn", "isotope": "197Au", "quadrupole_coupling_size_MHz": 130, "highest_NQR_line_MHz": 69.7}, "Au2": {"Vzz_1e21_V_per_m2": -18.9, "asymmetry": 0.05, "Vzz_axis": "towards a neighbouring Au", "isotope": "197Au", "quadrupole_coupling_size_MHz": 250, "highest_NQR_line_MHz": 125}, "Au3": {"Vzz_1e21_V_per_m2": -9.93, "asymmetry": 0.41, "Vzz_axis": "along its bonds to Au and Mg", "isotope": "197Au", "quadrupole_coupling_size_MHz": 131, "highest_NQR_line_MHz": 67.5}, "Zn": {"Vzz_1e21_V_per_m2": 1.11, "asymmetry": 0.3, "isotope": "67Zn", "quadrupole_coupling_size_MHz": 3.29, "highest_NQR_line_MHz": 0.969}}}, "structure": {"cell": {"a": 4.828, "b": 4.727, "c": 7.706, "beta": 108.25}, "sites": [["Mg", "2e", 0.1989, 0.25, 0.2986], ["Au", "2e", 0.6045, 0.25, 0.1109], ["Au", "2e", 0.7913, 0.25, 0.4985], ["Au", "2e", 0.9927, 0.25, 0.8869], ["Zn", "2e", 0.4048, 0.25, 0.7133]], "relaxed_in": "r²SCAN", "starting_structure": "a calculated one from the Alexandria database"}, "ground_state": {"method": "r²SCAN", "program": "dft", "energy_above_hull_meV_per_atom": 12, "magnetic_order": "none"}, "notes_on_the_results": {"notes": ["By Löwdin's projections in the DFT code, Au1's d orbitals hold 9.80 electrons, and dxy + dx²−y² − (dxz + dyz)/2 − dz² is +0.01, with z along the axis of Vzz; Au2's d orbitals hold 9.80 electrons, and dxy + dx²−y² − (dxz + dyz)/2 − dz² is +0.02, with z along the axis of Vzz; Au3's d orbitals hold 9.80 electrons, and dxy + dx²−y² − (dxz + dyz)/2 − dz² is +0.01, with z along the axis of Vzz. These counts move charge from anions to cations, so they compare only between sites with like neighbours, and to about 0.03 electron. A positive imbalance makes Vzz more positive, but uneven p orbitals, which aren't counted, often outweigh it.", "The gradient at Au1, Au2 and Au3 is less sure than the known error says. Those of linear gold(I) were 11 to 38% too small, and those of square-planar gold(III) up to 1.9 mm/s off, most of all where the measured one is near zero.", "At Mg and Zn, a coarser mesh of k-points may change the gradient by up to a quarter, or by 0.04 × 10²¹ V/m² where it is small.", "The remaining notes are on the crystal's structure and ground state.", "The crystal's relaxation began in space group P-1 with 10 atoms in the primitive cell, and ended within 0.03 Å of the higher symmetry of space group P2_1/m."]}, "run_times": {"this_property": ["r²SCAN single point with electric field gradients (10 atoms, 2,304 k-points): 2.4 min on 16 vCPUs (Intel Xeon).", "r²SCAN single point with electric field gradients on a coarser k-mesh as a check (10 atoms, 1,078 k-points): 2.5 min on 16 vCPUs (Intel Xeon).", "r²SCAN single point (10 atoms, 560 k-points): 29 s on 16 vCPUs (AMD EPYC).", "Together these used 86 vCPU-minutes."]}}